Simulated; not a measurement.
{"series": "Mn in place of Ga at the dislocations of GaN", "what_changes": "the dislocation", "about": "These values are gathered from the members' own records, and the series may have further members that aren't given here. A pair of members is compared in the methods that have both. The methods disagree on it if two put it in opposite orders, each by more than any stated margin, and it's otherwise too close to tell if one is within that margin. Signs are counted likewise. A percentage is null where the mean size is within the margin. Agreement between methods doesn't show that they're right.", "quantities": [{"quantity": "the binding energy at the best place found, with the Fermi level at mid-gap unless a note says otherwise, in eV (positive for attraction)", "methods_and_checks": ["Plane-wave PAW DFT, on periodic arrays of dislocations 1 to 4 nm apart. r²SCAN relaxed the structures, and the other methods are single points. This kind of calculation missed its small check against measurements. In Si, r²SCAN binds neutral O 44% and neutral B 90% more strongly than measured, and neutral Au 53% more weakly, though measurements average over sites. A weaker check of sites, mostly against images of nitride alloys, passed with 9 of 10: in eight cases in GaN, AlN and diamond (four from one experiment) r²SCAN puts the solute on the observed side of the core, as its size alone would, and in GaN it picks the dislocation that gathers more Al, but not the one that gathers more Mg. Binding energies in other hosts, and the charge levels, are unchecked."], "members": [{"member": "perfect basal screw dislocation (shuffle set)", "r²SCAN": 1.27, "HSE06": 1.27, "dielectric-dependent r²SCAN hybrid": 1.29}, {"member": "threading edge (a-type) dislocation (5/7 ring)", "note": "Its charge is +1 at the core and −1 in the perfect crystal. Its Fermi level is 51% of the way up the gap.", "r²SCAN": 1.46, "HSE06": 1.15, "dielectric-dependent r²SCAN hybrid": 0.95}, {"member": "threading edge (a-type) dislocation (8 ring)", "note": "Its charge is −1 at the core and 0 in the perfect crystal. Its record lists doubts.", "r²SCAN": 1.12, "HSE06": 1.36, "dielectric-dependent r²SCAN hybrid": 1.53}, {"member": "threading screw (c-type) dislocation", "note": "Its charge is +1 at the core and 0 in the perfect crystal.", "r²SCAN": 1.93, "HSE06": 1.76, "dielectric-dependent r²SCAN hybrid": 1.69}, {"member": "threading mixed (a+c) dislocation", "note": "Its record lists doubts.", "r²SCAN": 1.76, "HSE06": 1.73, "dielectric-dependent r²SCAN hybrid": 1.72}], "agreement": {"margin": 0.03, "all methods": {"on_each_member's_sign": {"agree": 5, "disagree": 0}, "on_each_pair's_order": {"agree": 6, "disagree": 3, "too_close_to_tell": 1}}, "HSE06 against r²SCAN": {"on_each_member's_sign": {"agree": 5, "disagree": 0}, "on_each_pair's_order": {"agree": 6, "disagree": 3, "too_close_to_tell": 1}, "mean_difference": -0.054, "mean_absolute_difference_as_percent_of_the_mean_size": 9.9, "mean_absolute_difference_in_changes_between_members_as_percent_of_their_mean_size": 60.2}, "dielectric-dependent r²SCAN hybrid against r²SCAN": {"on_each_member's_sign": {"agree": 5, "disagree": 0}, "on_each_pair's_order": {"agree": 6, "disagree": 3, "too_close_to_tell": 1}, "mean_difference": -0.072, "mean_absolute_difference_as_percent_of_the_mean_size": 16.2, "mean_absolute_difference_in_changes_between_members_as_percent_of_their_mean_size": 99.5}}}]}